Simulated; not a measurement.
{"formula": "C9H12N4O3", "space_group": "P-1", "property": "electric field gradients and quadrupole couplings", "method": {"name": "r²SCAN+rVV10", "program": "dft", "known_error": "In our tests on 74 crystals, 83 quadrupole couplings of various elements lay typically 10% from the measured ones, and within 25% four times in five, though small ones can be far off."}, "notes": ["The gradients are for atoms at rest. Vzz is the tensor's principal value of largest size. A coupling is the size of eQVzz/h, for the isotope's tabulated quadrupole moment Q (Stone, IAEA, INDC(NDS)-0833, 2021). A site's number counts its element's sites in the structure's order.", "Our tests had no ²H, and no ¹⁴N in a molecule. Where water or a CH₃, NH₃ or NH₄ group turns, a measured coupling is an average, and can be far smaller.", "The remaining notes are on the crystal's structure and ground state.", "In a crystal of molecules, the gap in r²SCAN+rVV10 was typically 35 to 45% narrower than by G₀W₀ in our tests."], "caution": "Some of these results are doubtful; see the notes after them.", "structure": {"cell": {"a": 6.962, "b": 7.342, "c": 9.767, "alpha": 84.6, "beta": 90.12, "gamma": 80.4}, "sites": [["C", "2i", 0.0761, 0.1239, 0.2568], ["C", "2i", 0.1272, 0.7948, 0.5784], ["C", "2i", 0.1685, 0.3725, 0.8337], ["C", "2i", 0.2089, 0.91, 0.6537], ["C", "2i", 0.2245, 0.245, 0.0418], ["C", "2i", 0.2301, 0.5015, 0.9077], ["C", "2i", 0.2514, 0.108, 0.1673], ["C", "2i", 0.3085, 0.908, 0.1307], ["C", "2i", 0.3744, 0.7735, 0.2573], ["H", "2i", 0.1053, 0.0478, 0.8317], ["H", "2i", 0.156, 0.2923, 0.4074], ["H", "2i", 0.1319, 0.3828, 0.7255], ["H", "2i", 0.1798, 0.7246, 0.4908], ["H", "2i", 0.1891, 0.8624, 0.0779], ["H", "2i", 0.2571, 0.6399, 0.8782], ["H", "2i", 0.3034, 0.4869, 0.1213], ["H", "2i", 0.3423, 0.9663, 0.6413], ["H", "2i", 0.3689, 0.1409, 0.2303], ["H", "2i", 0.3577, 0.4657, 0.4022], ["H", "2i", 0.4113, 0.3118, 0.5327], ["H", "2i", 0.4311, 0.8997, 0.0604], ["O", "2i", 0.3041, 0.3887, 0.4759], ["O", "2i", 0.3556, 0.606, 0.2525], ["O", "2i", 0.4439, 0.8376, 0.3572], ["N", "2i", 0.0488, 0.224, 0.3641], ["N", "2i", 0.0798, 0.9582, 0.7562], ["N", "2i", 0.1652, 0.2127, 0.9185], ["N", "2i", 0.2652, 0.4189, 0.039]], "relaxed_in": "r²SCAN+rVV10", "starting_structure": "a measured one from the Crystallography Open Database"}, "values": {"sites": {"C1": {"Vzz_1e21_V_per_m2": -1.51, "asymmetry": 0.15}, "C2": {"Vzz_1e21_V_per_m2": -2.66, "asymmetry": 0.14}, "C3": {"Vzz_1e21_V_per_m2": -1.91, "asymmetry": 0.08}, "C4": {"Vzz_1e21_V_per_m2": -2.68, "asymmetry": 0.33}, "C5": {"Vzz_1e21_V_per_m2": -1.21, "asymmetry": 0.5}, "C6": {"Vzz_1e21_V_per_m2": -2.19, "asymmetry": 0.5}, "C7": {"Vzz_1e21_V_per_m2": -1.3, "asymmetry": 0.69}, "C8": {"Vzz_1e21_V_per_m2": 1.1, "asymmetry": 0.39}, "C9": {"Vzz_1e21_V_per_m2": 3.77, "asymmetry": 0.23}, "H1": {"Vzz_1e21_V_per_m2": 1.69, "asymmetry": 0.19, "isotope": "2H", "quadrupole_coupling_size_MHz": 0.117, "highest_NQR_line_MHz": 0.093}, "H2": {"Vzz_1e21_V_per_m2": 1.56, "asymmetry": 0.21, "isotope": "2H", "quadrupole_coupling_size_MHz": 0.108, "highest_NQR_line_MHz": 0.086}, "H3": {"Vzz_1e21_V_per_m2": 2.93, "asymmetry": 0.1, "isotope": "2H", "quadrupole_coupling_size_MHz": 0.203, "highest_NQR_line_MHz": 0.157}, "H4": {"Vzz_1e21_V_per_m2": 2.98, "asymmetry": 0.08, "isotope": "2H", "quadrupole_coupling_size_MHz": 0.206, "highest_NQR_line_MHz": 0.159}, "H5": {"Vzz_1e21_V_per_m2": 2.7, "asymmetry": 0.04, "isotope": "2H", "quadrupole_coupling_size_MHz": 0.187, "highest_NQR_line_MHz": 0.142}, "H6": {"Vzz_1e21_V_per_m2": 3.01, "asymmetry": 0.09, "isotope": "2H", "quadrupole_coupling_size_MHz": 0.208, "highest_NQR_line_MHz": 0.161}, "H7": {"Vzz_1e21_V_per_m2": 2.35, "asymmetry": 0.19, "isotope": "2H", "quadrupole_coupling_size_MHz": 0.162, "highest_NQR_line_MHz": 0.13}, "H8": {"Vzz_1e21_V_per_m2": 2.75, "asymmetry": 0.08, "isotope": "2H", "quadrupole_coupling_size_MHz": 0.19, "highest_NQR_line_MHz": 0.146}, "H9": {"Vzz_1e21_V_per_m2": 2.65, "asymmetry": 0.03, "isotope": "2H", "quadrupole_coupling_size_MHz": 0.183, "highest_NQR_line_MHz": 0.139}, "H10": {"Vzz_1e21_V_per_m2": 3.18, "asymmetry": 0.09, "isotope": "2H", "quadrupole_coupling_size_MHz": 0.22, "highest_NQR_line_MHz": 0.17}, "H11": {"Vzz_1e21_V_per_m2": 2.97, "asymmetry": 0.12, "isotope": "2H", "quadrupole_coupling_size_MHz": 0.205, "highest_NQR_line_MHz": 0.16}, "H12": {"Vzz_1e21_V_per_m2": 2.76, "asymmetry": 0.04, "isotope": "2H", "quadrupole_coupling_size_MHz": 0.191, "highest_NQR_line_MHz": 0.145}, "O1": {"Vzz_1e21_V_per_m2": -11.8, "asymmetry": 0.84, "isotope": "17O", "quadrupole_coupling_size_MHz": 7.31, "highest_NQR_line_MHz": 1.98}, "O2": {"Vzz_1e21_V_per_m2": -11.8, "asymmetry": 0.72, "isotope": "17O", "quadrupole_coupling_size_MHz": 7.3, "highest_NQR_line_MHz": 2.02}, "O3": {"Vzz_1e21_V_per_m2": -12.7, "asymmetry": 0.47, "isotope": "17O", "quadrupole_coupling_size_MHz": 7.86, "highest_NQR_line_MHz": 2.27}, "N1": {"Vzz_1e21_V_per_m2": 3.36, "asymmetry": 0.27, "Vzz_axis": "at 88° to the line to its nearest atom, an H", "isotope": "14N", "quadrupole_coupling_size_MHz": 1.66, "highest_NQR_line_MHz": 1.36}, "N2": {"Vzz_1e21_V_per_m2": 3.43, "asymmetry": 0.48, "Vzz_axis": "at 87° to the line to its nearest atom, an H", "isotope": "14N", "quadrupole_coupling_size_MHz": 1.7, "highest_NQR_line_MHz": 1.48}, "N3": {"Vzz_1e21_V_per_m2": -6.47, "asymmetry": 0.29, "Vzz_axis": "at 53° to its shortest bond (to C)", "isotope": "14N", "quadrupole_coupling_size_MHz": 3.2, "highest_NQR_line_MHz": 2.63}, "N4": {"Vzz_1e21_V_per_m2": -3.35, "asymmetry": 0.9, "Vzz_axis": "at 90° to the line to its nearest atom, an H", "isotope": "14N", "quadrupole_coupling_size_MHz": 1.65, "highest_NQR_line_MHz": 1.61}}}, "ground_state": {"method": "r²SCAN+rVV10", "program": "dft", "energy_above_hull_meV_per_atom": 155, "magnetic_order": "none"}, "notes_on_the_results": {"notes": ["By Löwdin's projections, N1's p orbital along the axis of Vzz holds 1.17 electrons, and the two across it 1.39 each on average; N2's p orbital along the axis of Vzz holds 1.18 electrons, and the two across it 1.40 each on average; N3's p orbital along the axis of Vzz holds 1.52 electrons, and the two across it 1.22 each on average. These counts move charge from anions to cations, so they compare only between sites with like neighbours, and to about 0.03 electron. In our tests such counts followed large changes of a gradient, but not always those of about 10%.", "Where the asymmetry is near 1, Vzz's sign and axis say little."]}, "run_times": {"this_property": ["r²SCAN+rVV10 single point with electric field gradients (56 atoms, 90 k-points): 19 s on 16 vCPUs (AMD EPYC).", "r²SCAN+rVV10 single point (56 atoms, 90 k-points): 26 s on 16 vCPUs (AMD EPYC).", "Together these used 12 vCPU-minutes."]}}